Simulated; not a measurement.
{"formula": "ZrTi2SnC", "space_group": "P4/mmm", "property": "relaxed structure and formation energy", "method": {"name": "r²SCAN", "program": "dft", "known_error": "On alloys and other crystals with few anions or none in our tests, it missed measured formation enthalpies by 0.05 eV per atom and volumes by 1.5% on average. Its competing phases and elements may have used any of our builds. Put on one zero, their energies agreed within 0.13 meV per atom in nine of ten, but about one magnetic run in fifty ended in another state."}, "notes": ["A learned potential took the relaxation's first steps, and DFT finished it. No distortion of lower symmetry was looked for, except any that an order of spins or orbitals brings, so the crystal may be unstable against one.", "The values with spin–orbit coupling rest on a further run, with no atom moved and the spins started along c. All the others leave it out.", "The hull is built from a list of measured and predicted phases of these elements, in the same method. Most of those were relaxed by a learned potential and then loosely by DFT, which in a few left the potential's cell as it was.", "In our tests the cohesive energies of 22 transition metals missed by 0.4 eV per atom on average, and a compound carries its elements' errors in proportion.", "The states at the Fermi level are averaged over about 0.1 eV.", "Our list of phases has no other structure of this formula, so none was compared.", "r²SCAN puts grey tin, the reference for Sn, about 0.1 eV per atom too far below white tin, the metal (against the real difference in Mehl et al., arXiv:2010.07168). So a metal's formation energy can be about 0.1 eV too high for each Sn atom, as our fit to measured intermetallics also finds, with a wide scatter. That changes its energy above the hull only where elemental Sn is a competing phase."], "caution": "Some of these results are doubtful; see the notes after them.", "values": {"formation_energy_eV_per_atom": -0.662, "energy_above_hull_meV_per_atom": 97, "cohesive_energy_eV_per_atom": 5.85, "band_gap_eV": 0.0, "states_at_fermi_level_per_eV_per_atom": 0.36, "unenhanced_sommerfeld_coefficient_mJ_per_K2_per_mol_of_atoms": 0.85, "density_g_per_cm3": 6.38, "volume_Å3_per_atom": 16.55, "magnetic_order": "antiferromagnetic", "kind_of_order_is_decided_in_this_method": true, "net_moment_μB_per_formula_unit": 0.0, "formation_energy_with_spin_orbit_eV_per_atom": -0.662, "band_gap_with_spin_orbit_eV": 0.0, "states_at_fermi_level_with_spin_orbit_per_eV_per_atom": 0.36, "dimensions_of_bonding": 3, "is_polar": false, "nearest_neighbours_Å": {"Ti–C": 2.11, "Zr–C": 2.32, "Zr–Sn": 2.99}, "neighbours": {"Zr": "2 C at 2.32 Å (180° apart), 4 Sn at 2.99 Å and 8 Ti at 3.14 Å", "Ti": "2 C at 2.11 Å (180° apart), 4 Ti at 2.99 Å, 4 Zr at 3.14 Å and 4 Sn at 3.14 Å", "Sn": "4 Zr at 2.99 Å and 8 Ti at 3.14 Å [cuboctahedron]", "C": "4 Ti at 2.11 Å and 2 Zr at 2.32 Å [CTi₄Zr₂ octahedron]"}, "lowest_mixture_of_other_formulas": [{"formula": "Ti3C2", "space_group": "Fddd", "share_of_atoms": 0.444, "formation_energy_eV_per_atom": -0.903, "structure_is_from": "Alexandria"}, {"formula": "Zr3Ti2Sn3", "space_group": "P6_3/mcm", "share_of_atoms": 0.356, "formation_energy_eV_per_atom": -0.59, "structure_is_by_analogy": true}, {"formula": "Zr3Ti2Sn3C", "space_group": "P6_3/mcm", "share_of_atoms": 0.2, "formation_energy_eV_per_atom": -0.738, "structure_is_from": "our own calculations"}], "energy_above_that_mixture_meV_per_atom": 97}, "structure": {"cell": {"a": 4.223, "c": 4.64}, "sites": [["Zr", "1a", 0, 0, 0], ["Ti", "2e", 0, 0.5, 0.5], ["Sn", "1c", 0.5, 0.5, 0], ["C", "1b", 0, 0, 0.5]], "relaxed_in": "r²SCAN", "before_relaxation": {"source": "a calculated one from the Alexandria database", "space_group": "P4/mmm", "cell": {"a": 4.223, "c": 4.667}, "sites": [["Zr", "1a", 0, 0, 0], ["Ti", "2e", 0, 0.5, 0.5], ["Sn", "1c", 0.5, 0.5, 0], ["C", "1b", 0, 0, 0.5]]}}, "notes_on_the_results": {"notes": ["The formation energy is relative to ω-Zr (lower in r²SCAN than its usual form), ω-Ti (lower in r²SCAN than its usual form), grey Sn and graphite.", "Only some starts reach its moments, and DFT often gives such a metal moments that the real one lacks, so this one's may not be real."]}, "run_times": {"relaxation_and_ground_state": ["The learned potential PET-MAD, first guess at the structure, which DFT may not use (5 atoms): 9 s on 4 vCPUs (AMD EPYC).", "r²SCAN single point, 14 runs: from 5 s (5 atoms, 360 k-points, light settings) to 19 s (10 atoms, 200 k-points, spin-polarised, light settings) on 4 vCPUs, summing to 2.3 min.", "r²SCAN single point (10 atoms, 504 k-points, spin-polarised): 15 s on 16 vCPUs (AMD EPYC).", "r²SCAN relaxation, 2 runs (5 atoms, 490 k-points, 5 steps): 9 to 13 s each on 4 vCPUs (AMD EPYC).", "r²SCAN relaxation (10 atoms, 250 k-points, spin-polarised, 5 steps): 20 s on 16 vCPUs (AMD EPYC).", "r²SCAN single point with band energies (10 atoms, 504 k-points, bands at 255 k-points, spin-polarised): 22 s on 16 vCPUs (Intel Xeon).", "r²SCAN single point with density of states (10 atoms, 128 k-points, 1,024-point k-mesh for the density of states, spin-polarised): 12 s on 16 vCPUs (AMD EPYC).", "r²SCAN+SOC single point with density of states (10 atoms, 128 k-points, 1,024-point k-mesh for the density of states): 62 s on 16 vCPUs (Intel Xeon).", "Together these used 46 vCPU-minutes."]}}